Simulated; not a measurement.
{"step": "SiCl2I2* → SiClI2* + Cl*", "face": "tetragonal MoSi₂(112)", "about": "Part of a network of reactions for the thermal atomic layer deposition of MoSi2 on itself. The slab was cut from the crystal at rev-vdW-DF2's lattice (a = 3.215, c = 7.867 Å), and is 8.3 Å thick, with its lowest 57% of atoms held and Si outermost. In rev-vdW-DF2 it had the lowest surface energy of 19 endings of 9 low-index faces that aren't polar, each in its smallest cell, at chemical potentials midway between those of the film's equilibria with its two neighbouring solids. In rev-vdW-DF2's tests of this slab with Cl, CO and an adatom, a finer k-mesh than the energies' moved an energy of adsorption by up to 0.02 eV (1.8%), a wider cell (where the site was the same) by 0.03 eV (2.3%), and more held layers by 0.09 eV (7.4%), where the percentages are of those energies' mean size. Its outer atoms shift off their symmetric places, in patterns that lie within 0.02 eV a cell of one another. The film is taken to be this form of the crystal, though it may grow in another, or be amorphous.", "method": "Plane-wave PAW DFT in our DFT code. rev-vdW-DF2 made the structures and vibrations, from starts that learned potentials proposed, and r²SCAN+rVV10, optB88-vdW and RPBE are single points on those structures. optB88-vdW is close kin to rev-vdW-DF2, so their agreement shows little, and RPBE has no dispersion, so it binds large fragments too weakly. A star marks what is adsorbed. Each fragment is alone in its cell on a clean face, where a film that grows is crowded and rough. Energies are electronic, with no zero-point energy unless they say so. The slab is Mo24Si60, with its lowest 48 atoms held, in a cell of 1.24 nm² by 27.5 Å, with a dipole correction. Its k-mesh is 2×2 shifted for structures and 3×3 for energies, which are extrapolated from a Gaussian smearing of 0.2 eV. Each energy had a search for lower electronic states. rev-vdW-DF2's also tested for a magnet, and the other methods have spin only where it found one. Wavenumbers are with the slab held still, so by the reduced mass the stretch of a bond to one of its atoms is too low, by up to about half where that atom is much the lighter. Reactants and products are each at their lowest found, and apart, from runs that aren't among those timed here. For a metal complex that any cycle doses, a whole silane, H2, O2, O3 and N2O, that is only among the forms in which it lands from the gas. Free molecules and solids were relaxed in rev-vdW-DF2 too, in cells and meshes of their own, and each method has one cutoff for them and the slab. Atoms count as bonded within 1.22 times the sum of their covalent radii plus 0.1 Å, and hollows of different stacking aren't told apart.", "search": "The learned potential PET-MAD began 36 scans and 80 guesses with the bonds half made, and refined the lowest, which it also tried at 24 other places. Another learned potential climbed from 32 copies of the lowest tops. A second search began from a low pose of SiCl2I2* that DFT had relaxed, and DFT also tried pulling that apart. DFT tried 1 of the lowest paths, and a lower one may exist. Moves between sites and conformers are taken to be faster than the step. One calculator jumped between all these structures, which is the likely cause of any warning on its trajectory's energy.", "known_errors": ["Against 15 barriers of small molecules on Ru, Rh, Ir and NiAl, derived from measurements (three are those of functionals that match molecular beams, one of them RPBE), the mean absolute error was 0.41 eV (46% of the mean size) in rev-vdW-DF2, 0.50 (55%) in r²SCAN+rVV10, 0.35 (39%) in optB88-vdW and 0.16 (18%) in RPBE. On average rev-vdW-DF2 put the 7 from the gas 0.56 eV (77%) too low, the 5 splittings on the surface 0.29 eV (31%) too low and the 3 recombinations 0.28 eV (22%) too high. In rev-vdW-DF2, 29 differences between them of over 0.2 eV (0.87 on average) were 58% off, and 86% had the right sign. So rev-vdW-DF2 missed our pass mark (0.2 eV and 25%, with differences under 50% off and 85% right in sign). RPBE met it. Trends between faces are barely tested. No measured case had a halogen, a precursor or a large ligand, or was on Mo or a silicide.", "A random 162 steps were searched again on PET-MAD alone, about three times as hard and from another seed. In rev-vdW-DF2 its top was over 0.1 eV lower (about 14% of a typical barrier) in 24, and that much higher in 11. Only 10 of the lower ones were converged saddles that lead to the products, and those were at most 0.5 eV lower.", "As a test of the program alone, VASP made r²SCAN+rVV10 single points on the same structures for 1099 steps of smaller fragments without spin. Its barriers differed from our DFT code's by a mean 0.004 eV (0.6% of their mean size), and by at most 0.03."], "outcome": "On the lowest proposed path DFT couldn't converge this step's saddle, so the barrier is only an estimate, which may be too high or too low. The top is no stationary point: DFT relaxed it with its reacting coordinates held where PET-MAD's path was highest, and with springs on any other bond within the adsorbate that was about to part. Its distances from the slab were held too, as a first relaxation slid away from that point or was otherwise unsound. ", "reaction_energy_eV": {"rev-vdW-DF2": -1.28, "r²SCAN+rVV10": -1.54, "optB88-vdW": -1.15, "RPBE": -1.21, "range": "0.39 eV, 30% of their mean size (0.39 eV without RPBE)", "signs": "agree"}, "in_rev-vdW-DF2": {"apart": {"SiCl2I2*": "I to 1 Si (×2)", "Cl*": "Cl to 1 Si", "SiClI2*": "Si to 1 Mo and 2 Si; I to 1 Si (×2)"}, "at_the_top": {"bonds_to_the_slab_Å": {"I4–Si(s)": [2.63], "I5–Si(s)": [2.85]}, "own_bonds_Å": {"Cl1–Si2": 2.1, "Si2–Cl3": 2.08, "Si2–I4": 3.0, "Si2–I5": 2.9}, "bader_charge_e": -0.6, "bader_charges_e": {"Cl1": -0.71, "Si2": 1.49, "Cl3": -0.75, "I4": -0.32, "I5": -0.31}, "work_function_eV": {"clean": 4.58, "with_it": 5.2}, "largest_move_of_a_slab_atom_Å": 0.12, "wavenumbers_cm-1": "49i 16i 16 20 27 28 42 46 58 80 92 171 225 447 491", "structure_Å": "Cl1 0.00 0.00 5.63; Si2 0.48 -0.11 3.59; Cl3 -1.07 0.94 2.67; I4 2.87 1.43 2.63; I5 -0.32 -2.79 2.81; Si(s) 3.00 0.97 0.04; Si(s) -0.10 -2.32 0.01"}}, "notes": ["SiCl2I2* is taken as it lands from the gas, with no full bond from its Si to the slab. A form with one may be much lower, and may be the one in which it lands on another face.", "In RPBE the reactant lies above the free molecule at this structure, so that method's rates here mean little."], "run_times": ["a search for a fragment's poses with the learned potential PET-MAD (89 atoms): 607 s on 16 vCPUs (AMD EPYC).", "a search for a step's saddles with the learned potential PET-MAD, 2 runs (89 atoms): 1,031 to 3,544 s each on 16 vCPUs (AMD EPYC).", "rev-vdW-DF2 search for a saddle and its ends in our DFT code, with the learned potential PET-MAD choosing the steps, 3 runs (89 atoms): 648 to 5,742 s each on 16 vCPUs (AMD EPYC, Intel Xeon).", "rev-vdW-DF2 relaxation of a slab in our DFT code (84 atoms): 23 s on 16 vCPUs (AMD EPYC).", "rev-vdW-DF2 single point on a slab in our DFT code, with a search for lower electronic states, 3 runs (84 to 89 atoms): 18 to 351 s each on 16 vCPUs (AMD EPYC).", "r²SCAN+rVV10 single point on a slab in our DFT code, with a search for lower electronic states, 2 runs (84 to 89 atoms): 123 to 211 s each on 16 vCPUs (AMD EPYC).", "optB88-vdW single point on a slab in our DFT code, with a search for lower electronic states, 2 runs (84 to 89 atoms): 34 to 70 s each on 16 vCPUs (AMD EPYC).", "RPBE single point on a slab in our DFT code, with a search for lower electronic states, 2 runs (84 to 89 atoms): 23 to 38 s each on 16 vCPUs (AMD EPYC).", "searches for saddles and their ends with a learned potential, and not DFT (89 atoms): 14 s on one shared H100.", "rev-vdW-DF2 relaxation of a held top in our DFT code, with the learned potential PET-MAD choosing the steps (89 atoms): 142 s on 16 vCPUs (AMD EPYC).", "rev-vdW-DF2 force constants of an adsorbate by finite differences in our DFT code (89 atoms): 462 s on 16 vCPUs (Intel Xeon)."]}